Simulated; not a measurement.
{"formula": "C6H5O2N", "space_group": "P-1", "property": "phonon spectrum", "method": {"name": "harmonic phonons by finite displacements in r²SCAN+rVV10", "program": "The DFT code for the forces and phonopy 4.13 for the interpolation, with our own scripts for the force constants and sums", "known_error": "In our tests of r²SCAN on insulators without moments, the highest optical frequency at Γ, without any longitudinal shift, was typically 1.3% from the measured one (91 crystals) and the entropy at 298 K 1.2% (62), with nine in ten within about 6 and 4%, but one soft polar mode was 30% too low."}, "notes": ["The force constants are from frozen waves at 8 distinct wavevectors, on a superlattice that is at least 12 Å across.", "The LO–TO splitting is from Born charges and ε∞ found by perturbation theory with r²SCAN.", "The sums over the modes are given whether or not the crystal survives to each temperature, and leave out anharmonicity and thermal expansion.", "The low modes, which move whole molecules or free atoms against one another, weren't tested against measurement.", "An instability between the calculated wavevectors could be missed, as could a weak one to a uniform strain.", "The Debye temperature is that of a Debye spectrum with the same mean frequency, and can lie far from the usual one, which rests on the sound waves.", "Wavevectors q are in the reciprocal axes of the conventional cell.", "The remaining notes are on the crystal's structure and ground state.", "In a crystal of molecules, the gap in r²SCAN+rVV10 was typically 35 to 45% narrower than by G₀W₀ in our tests."], "caution": "Some of these results are doubtful; see the notes after them.", "values": {"has_imaginary_modes": null, "highest_frequency_cm-1": 3225, "optical_frequencies_at_gamma_cm-1": [50, 61, 84, 103, 111, 124, 137, 144, 145, 156, 157, 188, 214, 246, 250, 395, 410, 426, 429, 460, 475, 511, 516, 670, 675, 684, 686, 715, 723, 774, 794, 833, 836, 871, 889, 906, 920, 996, 1010, 1013, 1021, 1043, 1045, 1070, 1071, 1104, 1106, 1156, 1157, 1215, 1221, 1230, 1235, 1298, 1301, 1333, 1333, 1344, 1344, 1432, 1432, 1501, 1501, 1564, 1565, 1607, 1609, 1639, 1643, 1650, 1660, 1841, 1849, 3176, 3176, 3177, 3178, 3206, 3207, 3224, 3225], "frequencies_at_zone_boundary_cm-1": {"q = (0, 1/2, 0)": [32, 37, 39, 46, 84, 85, 93, 100, 121, 130, 143, 147, 153, 157, 196, 212, 247, 249, 399, 407, 426, 428, 468, 468, 512, 515, 673, 673, 684, 685, 720, 724, 787, 788, 834, 835, 877, 883, 914, 915, 997, 1007, 1017, 1019, 1044, 1044, 1069, 1072, 1104, 1106, 1156, 1158, 1217, 1224, 1232, 1232, 1300, 1301, 1331, 1334, 1343, 1345, 1432, 1433, 1499, 1503, 1564, 1565, 1608, 1608, 1640, 1643, 1654, 1656, 1837, 1856, 3176, 3177, 3177, 3178, 3207, 3207, 3224, 3225], "q = (1/2, 0, 0)": [35, 46, 56, 56, 87, 91, 93, 95, 126, 132, 139, 142, 147, 147, 199, 208, 241, 246, 406, 407, 427, 431, 468, 473, 511, 513, 673, 673, 685, 686, 717, 720, 782, 787, 831, 832, 877, 889, 909, 910, 996, 1003, 1019, 1020, 1043, 1044, 1076, 1078, 1107, 1108, 1159, 1160, 1213, 1220, 1228, 1233, 1300, 1301, 1327, 1332, 1337, 1340, 1436, 1437, 1505, 1509, 1564, 1566, 1605, 1607, 1640, 1642, 1656, 1677, 1847, 1849, 3175, 3176, 3177, 3179, 3207, 3207, 3224, 3225], "q = (1/2, 1/2, 0)": [36, 38, 43, 63, 66, 90, 98, 100, 110, 124, 145, 146, 149, 169, 197, 205, 242, 244, 399, 412, 429, 430, 470, 471, 511, 513, 672, 674, 685, 686, 716, 720, 780, 790, 831, 832, 878, 891, 893, 925, 992, 1011, 1013, 1021, 1044, 1044, 1076, 1078, 1107, 1108, 1159, 1159, 1213, 1220, 1224, 1238, 1297, 1303, 1327, 1333, 1337, 1339, 1436, 1437, 1505, 1508, 1565, 1566, 1605, 1608, 1641, 1641, 1664, 1667, 1848, 1848, 3175, 3175, 3178, 3179, 3207, 3207, 3224, 3225], "q = (1/2, 0, 1/2)": [48, 56, 69, 78, 90, 90, 92, 102, 103, 121, 143, 147, 161, 171, 224, 238, 276, 288, 379, 380, 406, 410, 458, 461, 516, 519, 673, 674, 706, 706, 720, 721, 780, 784, 834, 839, 882, 886, 905, 910, 1000, 1004, 1015, 1019, 1044, 1044, 1085, 1087, 1105, 1110, 1153, 1154, 1214, 1217, 1225, 1226, 1317, 1322, 1325, 1334, 1336, 1358, 1434, 1434, 1517, 1520, 1572, 1575, 1593, 1602, 1641, 1641, 1666, 1698, 1900, 1921, 3175, 3175, 3178, 3179, 3207, 3207, 3224, 3225], "q = (0, 0, 1/2)": [53, 56, 69, 77, 82, 90, 98, 103, 117, 123, 137, 149, 159, 171, 231, 239, 280, 290, 380, 380, 399, 410, 456, 461, 516, 518, 673, 674, 707, 708, 719, 720, 773, 789, 834, 834, 880, 887, 904, 920, 1000, 1008, 1016, 1017, 1043, 1050, 1076, 1079, 1105, 1106, 1154, 1156, 1216, 1222, 1229, 1230, 1320, 1321, 1326, 1336, 1340, 1342, 1430, 1431, 1516, 1516, 1572, 1573, 1599, 1602, 1636, 1640, 1654, 1675, 1892, 1999, 3176, 3177, 3177, 3178, 3207, 3207, 3224, 3225], "q = (0, 1/2, 1/2)": [66, 67, 69, 74, 80, 89, 97, 100, 105, 120, 136, 159, 163, 168, 225, 243, 280, 288, 380, 380, 403, 404, 456, 462, 514, 520, 672, 675, 706, 707, 720, 720, 780, 783, 832, 836, 879, 887, 909, 915, 1003, 1005, 1015, 1018, 1046, 1047, 1076, 1078, 1104, 1108, 1154, 1156, 1213, 1221, 1230, 1232, 1320, 1323, 1326, 1332, 1341, 1342, 1430, 1431, 1513, 1518, 1572, 1574, 1600, 1602, 1638, 1638, 1660, 1663, 1894, 1980, 3176, 3177, 3177, 3178, 3207, 3207, 3224, 3225], "q = (1/2, 1/2, 1/2)": [67, 71, 73, 78, 78, 92, 92, 108, 113, 124, 125, 133, 162, 169, 230, 233, 279, 281, 380, 380, 407, 410, 458, 461, 515, 519, 673, 674, 705, 706, 718, 724, 777, 788, 836, 837, 882, 889, 897, 916, 999, 1005, 1017, 1017, 1042, 1046, 1085, 1086, 1107, 1108, 1153, 1154, 1212, 1217, 1226, 1230, 1321, 1323, 1330, 1333, 1337, 1338, 1433, 1435, 1517, 1519, 1572, 1575, 1596, 1599, 1635, 1643, 1670, 1681, 1897, 1912, 3175, 3175, 3179, 3179, 3207, 3207, 3224, 3225]}, "dispersion_cm-1": {"(ζ, 0, 0)": {"ζ = 0": [0, 0, 0, 50, 61, 84, 104, 111, 126, 137, 144, 145, 157, 160, 188, 214, 246, 251, 395, 410, 426, 429, 460, 475, 511, 516, 670, 675, 684, 686, 718, 723, 777, 794, 833, 836, 872, 889, 906, 920, 996, 1010, 1013, 1021, 1043, 1045, 1070, 1071, 1104, 1106, 1157, 1157, 1218, 1221, 1230, 1235, 1298, 1304, 1333, 1333, 1344, 1345, 1432, 1437, 1501, 1501, 1565, 1565, 1607, 1609, 1640, 1643, 1650, 1666, 1841, 1855, 3176, 3177, 3177, 3178, 3206, 3207, 3224, 3225], "ζ = 1/4*": [16, 34, 48, 60, 64, 84, 100, 105, 127, 135, 142, 143, 150, 155, 195, 211, 244, 248, 400, 409, 427, 430, 463, 474, 510, 515, 671, 675, 684, 686, 718, 721, 779, 791, 832, 834, 874, 890, 905, 917, 995, 1005, 1016, 1021, 1043, 1044, 1073, 1075, 1106, 1106, 1157, 1158, 1215, 1221, 1230, 1233, 1298, 1303, 1329, 1334, 1341, 1342, 1434, 1437, 1502, 1505, 1564, 1566, 1606, 1608, 1640, 1642, 1652, 1674, 1840, 1857, 3175, 3176, 3177, 3179, 3207, 3207, 3224, 3225], "ζ = 1/2": [35, 46, 56, 56, 87, 91, 93, 95, 126, 132, 139, 142, 147, 147, 199, 208, 241, 246, 406, 407, 427, 431, 468, 473, 511, 513, 673, 673, 685, 686, 717, 720, 782, 787, 831, 832, 877, 889, 909, 910, 996, 1003, 1019, 1020, 1043, 1044, 1076, 1078, 1107, 1108, 1159, 1160, 1213, 1220, 1228, 1233, 1300, 1301, 1327, 1332, 1337, 1340, 1436, 1437, 1505, 1509, 1564, 1566, 1605, 1607, 1640, 1642, 1656, 1677, 1847, 1849, 3175, 3176, 3177, 3179, 3207, 3207, 3224, 3225]}, "(0, ζ, 0)": {"ζ = 0": [0, 0, 0, 50, 61, 84, 104, 111, 128, 137, 145, 145, 156, 157, 191, 214, 246, 250, 395, 410, 426, 429, 461, 475, 511, 516, 670, 675, 684, 686, 721, 723, 782, 794, 833, 836, 874, 889, 906, 920, 996, 1010, 1013, 1021, 1043, 1045, 1070, 1071, 1104, 1106, 1156, 1157, 1221, 1222, 1230, 1235, 1298, 1301, 1333, 1333, 1344, 1344, 1432, 1433, 1501, 1501, 1564, 1565, 1607, 1609, 1640, 1643, 1650, 1661, 1841, 1850, 3176, 3176, 3177, 3178, 3206, 3207, 3224, 3225], "ζ = 1/4*": [19, 21, 46, 49, 56, 86, 102, 107, 127, 132, 143, 148, 155, 156, 193, 213, 247, 249, 397, 409, 426, 428, 463, 473, 511, 516, 671, 674, 684, 686, 720, 723, 783, 792, 834, 835, 876, 886, 909, 919, 996, 1008, 1015, 1021, 1043, 1044, 1069, 1071, 1104, 1106, 1156, 1158, 1219, 1223, 1231, 1234, 1299, 1301, 1331, 1334, 1343, 1345, 1432, 1433, 1499, 1503, 1564, 1565, 1608, 1609, 1640, 1643, 1651, 1659, 1838, 1853, 3176, 3177, 3177, 3178, 3207, 3207, 3224, 3225], "ζ = 1/2": [32, 37, 39, 46, 84, 85, 93, 100, 121, 130, 143, 147, 153, 157, 196, 212, 247, 249, 399, 407, 426, 428, 468, 468, 512, 515, 673, 673, 684, 685, 720, 724, 787, 788, 834, 835, 877, 883, 914, 915, 997, 1007, 1017, 1019, 1044, 1044, 1069, 1072, 1104, 1106, 1156, 1158, 1217, 1224, 1232, 1232, 1300, 1301, 1331, 1334, 1343, 1345, 1432, 1433, 1499, 1503, 1564, 1565, 1608, 1608, 1640, 1643, 1654, 1656, 1837, 1856, 3176, 3177, 3177, 3178, 3207, 3207, 3224, 3225]}, "(0, 0, ζ)": {"ζ = 0": [0, 0, 0, 50, 61, 84, 103, 111, 125, 137, 144, 145, 156, 157, 189, 214, 246, 260, 395, 410, 429, 442, 460, 475, 511, 530, 671, 675, 686, 689, 716, 723, 775, 794, 834, 836, 871, 889, 906, 920, 996, 1010, 1013, 1021, 1045, 1047, 1070, 1077, 1104, 1106, 1156, 1157, 1215, 1221, 1230, 1236, 1298, 1311, 1333, 1339, 1344, 1365, 1432, 1432, 1501, 1508, 1564, 1565, 1607, 1613, 1643, 1645, 1650, 1671, 1841, 2015, 3176, 3177, 3177, 3178, 3206, 3207, 3224, 3225], "ζ = 1/4*": [26, 33, 63, 83, 93, 98, 100, 113, 122, 128, 130, 134, 143, 156, 214, 227, 260, 272, 397, 404, 415, 417, 458, 469, 512, 524, 671, 675, 697, 700, 717, 722, 774, 791, 834, 835, 875, 888, 905, 920, 998, 1011, 1012, 1020, 1043, 1049, 1073, 1078, 1105, 1106, 1156, 1156, 1215, 1221, 1229, 1233, 1305, 1316, 1330, 1339, 1342, 1354, 1431, 1432, 1508, 1513, 1567, 1569, 1603, 1608, 1640, 1642, 1653, 1673, 1864, 2010, 3176, 3177, 3177, 3178, 3207, 3207, 3224, 3225], "ζ = 1/2": [53, 56, 69, 77, 82, 90, 98, 103, 117, 123, 137, 149, 159, 171, 231, 239, 280, 290, 380, 380, 399, 410, 456, 461, 516, 518, 673, 674, 707, 708, 719, 720, 773, 789, 834, 834, 880, 887, 904, 920, 1000, 1008, 1016, 1017, 1043, 1050, 1076, 1079, 1105, 1106, 1154, 1156, 1216, 1222, 1229, 1230, 1320, 1321, 1326, 1336, 1340, 1342, 1430, 1431, 1516, 1516, 1572, 1573, 1599, 1602, 1636, 1640, 1654, 1675, 1892, 1999, 3176, 3177, 3177, 3178, 3207, 3207, 3224, 3225]}}, "density_of_states": {"bin_width_cm-1": 200, "percent_of_modes": [17, 6, 8, 10, 8, 13, 12, 8, 7, 2, 0, 0, 0, 0, 0, 5, 5]}, "mean_frequency_cm-1": 1082, "mean_frequency_by_element_cm-1": {"C": 881, "H": 1630, "O": 491, "N": 727}, "debye_temperature_of_the_mean_frequency_K": 2075, "widest_gap_cm-1": 1113, "branch_groups": [{"branches": 14, "range_cm-1": [0, 173], "kinetic_energy_percent": {"C": 48, "O": 36}}, {"branches": 4, "range_cm-1": [188, 292], "kinetic_energy_percent": {"C": 43, "O": 34, "N": 15}}, {"branches": 4, "range_cm-1": [379, 447], "kinetic_energy_percent": {"C": 53, "O": 22, "H": 19}}, {"branches": 2, "range_cm-1": [455, 475], "kinetic_energy_percent": {"C": 61, "N": 20, "H": 14}}, {"branches": 2, "range_cm-1": [510, 531], "kinetic_energy_percent": {"O": 49, "C": 41}}, {"branches": 2, "range_cm-1": [670, 675], "kinetic_energy_percent": {"C": 88}}, {"branches": 2, "range_cm-1": [683, 708], "kinetic_energy_percent": {"C": 50, "O": 30, "N": 13}}, {"branches": 2, "range_cm-1": [715, 724], "kinetic_energy_percent": {"C": 65, "H": 17, "N": 13}}, {"branches": 2, "range_cm-1": [773, 794], "kinetic_energy_percent": {"C": 54, "H": 34}}, {"branches": 2, "range_cm-1": [830, 839], "kinetic_energy_percent": {"C": 45, "O": 42}}, {"branches": 4, "range_cm-1": [871, 925], "kinetic_energy_percent": {"H": 64, "C": 34}}, {"branches": 4, "range_cm-1": [992, 1022], "kinetic_energy_percent": {"H": 72, "C": 28}}, {"branches": 2, "range_cm-1": [1041, 1050], "kinetic_energy_percent": {"C": 53, "N": 40}}, {"branches": 2, "range_cm-1": [1069, 1087], "kinetic_energy_percent": {"H": 50, "C": 45}}, {"branches": 2, "range_cm-1": [1103, 1110], "kinetic_energy_percent": {"H": 67, "C": 27}}, {"branches": 2, "range_cm-1": [1153, 1160], "kinetic_energy_percent": {"C": 63, "H": 18, "O": 17}}, {"branches": 4, "range_cm-1": [1212, 1238], "kinetic_energy_percent": {"H": 84, "C": 12}}, {"branches": 6, "range_cm-1": [1297, 1376], "kinetic_energy_percent": {"C": 53, "H": 27, "N": 11}}, {"branches": 2, "range_cm-1": [1430, 1441], "kinetic_energy_percent": {"C": 45, "H": 45}}, {"branches": 2, "range_cm-1": [1499, 1520], "kinetic_energy_percent": {"C": 51, "H": 43}}, {"branches": 2, "range_cm-1": [1564, 1575], "kinetic_energy_percent": {"C": 48, "H": 44}}, {"branches": 2, "range_cm-1": [1593, 1613], "kinetic_energy_percent": {"C": 57, "H": 21, "N": 12, "O": 11}}, {"branches": 4, "range_cm-1": [1635, 1700], "kinetic_energy_percent": {"C": 61, "H": 28}}, {"branches": 2, "range_cm-1": [1837, 2062], "kinetic_energy_percent": {"H": 67, "C": 19, "O": 14}}, {"branches": 4, "range_cm-1": [3175, 3179], "kinetic_energy_percent": {"H": 92}}, {"branches": 2, "range_cm-1": [3207, 3207], "kinetic_energy_percent": {"H": 92}}, {"branches": 2, "range_cm-1": [3224, 3225], "kinetic_energy_percent": {"H": 92}}], "zero_point_energy_meV_per_atom": 201.1, "vibrational_free_energy_meV_per_atom": {"50 K": 201, "100 K": 200, "200 K": 194, "298 K": 185, "600 K": 140, "1000 K": 42}, "vibrational_entropy_J_per_K_mol_atoms": {"50 K": 1.3, "100 K": 3.5, "200 K": 7.1, "298 K": 10.2, "600 K": 18.7, "1000 K": 27.8}, "isochoric_heat_capacity_J_per_K_mol_atoms": {"50 K": 2.2, "100 K": 4.1, "200 K": 6.6, "298 K": 9.1, "600 K": 15.5, "1000 K": 19.8}, "isochoric_specific_heat_at_298_K_J_per_g_K": 1.03, "mean_on_site_force_constant_N_per_m": {"C": 819, "H": 212, "O": 462, "N": 656}, "rms_displacement_along_one_axis_at_298_K_Å": null, "rms_displacement_along_one_axis_at_0_K_Å": null, "rms_displacement_by_axis_at_298_K_Å": null}, "measured": ["Measured: heat capacity 146 J/(mol K) (298.15 K, differential scanning calorimetry)."], "structure": {"cell": {"a": 6.25, "b": 6.965, "c": 7.431, "alpha": 103.75, "beta": 114.36, "gamma": 107.87}, "sites": [["C", "2i", 0.0341, 0.3047, 0.1374], ["C", "2i", 0.0557, 0.2946, 0.3275], ["C", "2i", 0.2477, 0.2431, 0.4531], ["C", "2i", 0.2825, 0.2335, 0.6622], ["C", "2i", 0.3725, 0.2118, 0.1883], ["C", "2i", 0.4091, 0.2007, 0.3819], ["H", "2i", 0.0736, 0.6732, 0.622], ["H", "2i", 0.1151, 0.659, 0.9669], ["H", "2i", 0.1592, 0.2765, 0.865], ["H", "2i", 0.4402, 0.8405, 0.5251], ["H", "2i", 0.4882, 0.1766, 0.1216], ["O", "2i", 0.127, 0.2884, 0.715], ["O", "2i", 0.442, 0.1786, 0.769], ["N", "2i", 0.1905, 0.2646, 0.0701]], "relaxed_in": "r²SCAN+rVV10", "starting_structure": "a measured one from the Crystallography Open Database"}, "ground_state": {"method": "r²SCAN+rVV10", "program": "dft", "energy_above_hull_meV_per_atom": 211, "magnetic_order": "none"}, "notes_on_the_results": {"notes": ["No mode is imaginary at the wavevectors that were calculated. Between them the interpolation dips to 6i cm⁻¹ in a few modes, which is probably its own error. Calculated directly at q = (1/8, 1/8, 0), where it gave 6i, the lowest mode is 13 cm⁻¹.", "The optical frequencies at Γ are without the shift of the longitudinal modes, which takes none above the highest.", "The zone's boundary is listed only where a wave doubles the cell. The softest mode there has 58% of its kinetic energy on C, 26% on O and 11% on N, and moves the atoms mostly along c.", "The displacements are unsettled and may be far off, and the sums at 50 to 200 K are less sure than the rest, since they rest on the longest waves, which the interpolation makes too soft.", "A mode at Γ or on the zone's boundary is too soft, beside the calculation's noise, to be sure of its frequency or that it's real.", "The dispersion's lines are in the reciprocal axes of the conventional cell, and run from Γ up to the wave that doubles the primitive cell. A point with * is interpolated, which is least sure for the lowest branches, and can make a real mode imaginary. At ζ = 0 the longitudinal modes have their shift for that direction. Here the interpolation may well make the lowest modes too soft.", "The remaining notes are on the crystal's structure and ground state.", "Its volume ends 8% smaller than in the measured structure from which it began. The calculation leaves out thermal and zero-point expansion.", "Learned potentials relaxed some other structures of this formula and put them higher, and DFT didn't calculate them, so one may still be lower."]}, "run_times": {"this_property": ["r²SCAN+rVV10 single point, 422 runs: from 7 s (28 atoms, 4×4×4 k-mesh) to 1.7 min (224 atoms, 6 k-points) on 16 vCPUs (Intel Xeon), summing to 2.5 h.", "r²SCAN DFPT permittivity and Born charges with their ground state (28 atoms, 45 k-points, further k-points of its own for the field's response): 17 s on 16 vCPUs (Intel Xeon).", "phonopy, phonon spectrum and thermal properties from given force constants (28 atoms): 82 s on 4 vCPUs (Intel Xeon).", "phonopy, phonon density of states from given force constants (28 atoms): 26 s on 4 vCPUs (Intel Xeon).", "phonopy, phonon dispersion from given force constants (28 atoms): 2 s on 4 vCPUs (Intel Xeon).", "Together these used 40 vCPU-hours."]}}